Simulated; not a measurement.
{"film": "Co", "face": "Co(0001)", "precursor": "Co(acac)3", "co_reactants": ["Zn(C2H5)2"], "abbreviations": {"Hacac": "acetylacetone (enol), C5H8O2", "acac": "acetylacetonate, C5H7O2"}, "about": "A calculated cycle of thermal atomic layer deposition (ALD), in growth on one face of the film itself, so it says nothing of nucleation on another material. Its values are calculated, and use a measurement only where they say so. The precursor and the process may never have been tried, and volatility wasn't calculated. * marks an adsorbed species, (g) a gas and (s) a solid. Formulas show which atoms are joined, and no multiple bonds.", "caveat": "In rev-vdW-DF2's tests of this slab with Cl, CO and an adatom, a finer k-mesh than the energies' moved an energy of adsorption by up to 0.02 eV (1.2%), a wider cell (where the site was the same) by 0.01 eV (0.7%), and more held layers by 0.02 eV (0.9%), where the percentages are of those energies' mean size. r²SCAN+rVV10 makes the clean slab a stronger magnet than rev-vdW-DF2 does (1.80 μB an atom against 1.67), and can stand apart on it: counted from CH₄ and H₂, it puts a C atom 0.67 eV higher, against at most 0.13 on the pure metals without spin.", "series": ["Thermal ALD on Co(0001) with Zn(C2H5)2, in which the metal's precursor changes", "Thermal ALD on Co(0001) from Co(acac)3, in which the co-reactant changes", "Thermal ALD from Co(acac)3 and Zn(C2H5)2, in which the film or its face changes"], "conditions": "Co(acac)3 at 10 Pa for 2 s, then Zn(C2H5)2 at 100 Pa for 10 s, each followed by 5 s in vacuum.", "method": {"slab": "The slab was cut from the crystal at rev-vdW-DF2's lattice (a = 2.478, c = 4.003 Å), and is 6.0 Å thick, with its lowest 50% of atoms held. It's a magnet in rev-vdW-DF2, with up to 1.7 μB on an atom, and the learned potentials that proposed its structures take no spin.", "dft": "Plane-wave PAW DFT in our DFT code. Each adsorbed fragment and each step was calculated alone on a slab about 11 to 14 Å wide. Learned potentials proposed poses and paths, and rev-vdW-DF2 gave the structures and the adsorbates' harmonic vibrations. r²SCAN+rVV10, optB88-vdW and RPBE are single points on those. optB88-vdW is close kin to rev-vdW-DF2, so their agreement shows little. RPBE has no dispersion, and can leave a molecule unbound on those structures, which acts as a false barrier to its landing, so its kinetics means little for bulky precursors.", "network": "The steps were listed by rule: the loss of each ligand, the scissions of small fragments, chosen transfers of H and of ligands, and the ways to volatile products. A step outside that list may be faster. A metal complex or silane that any of our cycles doses is taken only in the pose in which it lands, even where a step makes it on the face. Some have a form that is lower by 0.2 to about 2 eV, so such a step can be far too slow. A larger ligand breaks down only by the one or two routes that a rough search with the learned potential PET-MAD found easiest, and takes H in one order. That choice matters: for one Ru precursor, adding other cycles' carbon fragments cut the growth 7 to 600 times, and the precursor's own deposition thousands of times. The co-reactant by itself runs on all this cycle's steps, which depend on the precursor's ligands, so its own deposit, and whether growth counts as self-limited, can differ greatly between cycles on one face.", "rates": "Harmonic transition-state theory, on the adsorbates' own modes less a saddle's lowest, with those under 50 cm⁻¹ raised to that, and ideal gases with their full entropy. There's no tunnelling, and equivalent paths count once. Diffusion and a molecule's landing in its adsorbed state are assumed to have no barrier. An atom joins or leaves a solid, with no barrier, as a bare adatom. On a flat face a lone one usually lies well above the solid, so the last ligand may leave more easily at a real step or island. A metal atom can also do so with one of the face's O, as at a kink, and in a further run with one halogen. Either can give etching, which may or may not be real. Where DFT's layers of a compound film's own elements, or of Al or Zn, gather into islands, atoms also pass straight between those and the solids, which can speed etching as well as growth, though a step's values are a lone adatom's. Other atoms first have to leave theirs.", "simulation": "Our own mean-field rate equations, with 15 sites a nm² and nothing fitted to measurements, ran from the clean face for up to 100 cycles. Residues can go on building up for thousands, so even a growth that isn't marked as still changing may later fall, or stop. By-products never return, one with a metal, Si or B but no C or H leaves no faster than its vapour pressure in that functional allows (where it isn't also a reactant, and the calculated solids and 100 Pa of O2 can make it up; RPBE's is often many powers of ten above the others', and can give false etching), and the face keeps its structure. In a cycle, residues stay on top and block the face, and a solid that their chemical potentials favour is only noted. The precursor was also run by itself, on the steps that all its cycles on this face share, and once more with its metal's carbides, nitrides, oxides and phosphides free to grow and one atomic layer of the film within reach. Any carbon of its own can also become graphite, with no barrier, in a third such run, and in no other. In those three its own O, and its N except on a nitride, are crowded as its other fragments are. No other solid has a surface of its own, so the model can miss the growth of an oxide that ends a real window. The cycles ended sooner only where they repeated exactly, or were very slow to integrate. Any others are marked as still changing if their deposit varied by over 5% plus 0.005 atoms a nm² in the last 30, unless they swing. A swing's mean can depend on the time steps. Bare foreign adatoms that are under 1e-20 a site name no solid, unless the face also holds islands of them, or bare carbon chains.", "crowding": "A fragment's binding weakens as in DFT's layers of it, or of one with the same two or more atoms other than H, and steeply beyond the densest, which a small cell can make too sharp for a large ligand. Any other, and NH3, is raised by the layer's spreading pressure times its van der Waals footprint, and if it's volatile by at most its binding. Any attraction in DFT's layers is left out, unless single atoms gather into islands. A gas with a calculated vapour pressure counts as volatile above 1e-4 Pa, a sharp switch that can itself start or stop the growth. Only this cycle's own layers lend their curves, so another cycle on this face may crowd the same fragment differently. A molecule that may lie on top of the layer takes almost no room, so one that evaporates slowly can pile up past a layer. A metal complex's saddle is raised as its reactants are, and any other by the mean of its two sides. There are no hydrogen bonds between unlike species, so NH3 and H2O are hindered too much. In 5678 of our rev-vdW-DF2 calculations of a fragment or a saddle in a layer of another, made after this rule was chosen, the mean rise was 0.52 eV, and 0.80 eV by this rule, whose mean error was 0.50 eV (77% of the rises' mean size). 40% of those layers were of O, CO, Cl or F, and 75% on pure metals. A full layer can jam, since a step's products need their whole size in it, which can give a false lack of growth. Growth can be very sensitive to those sizes: making one residue 7% smaller cut one cycle's a hundredfold, and giving fragments that differ only in H their own sizes, in place of one, moved some onsets by over 200 K, in several functionals alike. The model also assumes that H crowds only H, that bare metal atoms crowd only each other, that a co-reactant's own O, N, halogen, Si, B, Al or Zn species crowd only each other (but for O beside a halide or oxide precursor), and that all the rest crowd each other. In DFT's layers those groups do crowd each other. The assumption stands in for a real layer's defects and for reactions on top of it, so the groups' amounts can add up to more than a real face holds. One further run has a single group. Where a layer was calculated in two cells, and its lone fragment binds more strongly in the wider one than in the narrower, that gain is left out, as is any smaller repulsion."}, "checks_against_measurements": ["This model missed our pass mark against published processes (70% of each outcome right, and temperatures within 50 K, better than guessing their median and 75% in order). So did an earlier version, whose cases guided its changes. It ran at its own doses, on flat faces, and is fitted to no case, but wasn't built blind to any. Growth counted, self-limited or not, at any temperature that the paper tried, unless one foreign solid stayed favoured. The figures are rev-vdW-DF2's. Its new cases are too few for a pass. Of 6 processes that grew the metal, it grew it in 3, but all of those are just old cases with one more dose. In 6 that grew an oxide or a nitride, it grew no metal, but nothing else either. For 7 precursors, its temperatures of decomposition were a mean 219 K from the published ones (42% of the absolute temperature; +162 K with its sign), or 120 K (23%; +40 K) if their carbon can become graphite, against 85 K for guessing their median. Many of the published ones are only upper bounds, and one is disputed. On the old cases, which are no test of the changes, it grew the metal in 19 of the 24 that did (RPBE in 4, and rev-vdW-DF2 in 2 if every adsorbate crowds every other), and wrongly in 3 of the 11 that didn't. It was off by 78 K (16%; +58 K) in 18 lowest reported temperatures of growth, against 47 K for guessing, and by 267 K (50%; +255 K) in 8 of decomposition, or 126 K (24%; +37 K) with graphite, against 86 K. Temperatures outside 50 to 650 °C count as those ends, and without graphite 9 of the 15 precursors didn't decompose below 650 °C. Most of the processes that grew the metal burn the ligands of Ru, Rh or Ir, and none confirms the model's growth from a chloride, or of a silicide or an aluminide.", "The model also missed our pass mark on published processes for Co, Cu, Ni, Pt, W and four nitrides, with no silicide or aluminide among them. They were listed beforehand, but the model was then changed after runs on closely related cycles, and a few weren't calculated. In rev-vdW-DF2 it grew the metal in 13 of 15 that did (7 if every adsorbate crowds every other, and 4 in RPBE), though two of those were only a Cu precursor's own decomposition. The count stayed at 13 until more of nitrogen's steps were added, which made it 14, but that came after these results had been seen, so the gain is no test. It grew the metal in just 2 of 12 more that had been set aside as poorer tests. It grew a conducting nitride in 2 of 10 that did, and only from 450 °C. Of 28 that gave an oxide, another nitride or nothing, it wrongly grew the conductor in 11 (4 with that crowding), and nothing in 14. With O₂ or O₃ as the only co-reactant, all 12 processes of Co, Cu, Ni and W really gave oxides, but it gave the metal in 7. It was off by a mean 122 K (23% of the absolute temperature; +89 K with its sign) in 11 lowest reported temperatures of growth, most of all on the nitrides, against 79 K for guessing their median. In 11 temperatures of decomposition, many only bounds and none on Cu or Ni, it was off by 264 K (51%; +264 K), or 135 K (26%; +84 K) with graphite, against 66 K. Those figures count as 650 °C the 2 that didn't grow below that, and the 7 that didn't decompose (1 with graphite).", "Against the tabulated enthalpies of 26 whole reactions of 12 precursors (halides, carbonyls and RuO₄), for each molecule of precursor, the mean absolute error was 1.57 eV (47% of the mean size) in rev-vdW-DF2, 1.59 (47%) in r²SCAN+rVV10, 1.94 (57%) in optB88-vdW and 1.76 (52%) in RPBE. Every one was too far uphill in every method, so the methods' spread doesn't show this error. VASP repeated three of them in all but RPBE, and was a further 0.05 to 0.36 eV uphill (2% to 13% of the error). In rev-vdW-DF2, 93 differences between them of over 0.3 eV (5.1 on average) were 15% off, and 95% had the right sign. So rev-vdW-DF2 missed our pass mark (0.5 eV and 15%). For 3 that burn two precursors' ligands, the mean absolute error was 5.53 eV (8.9% of the mean size) in rev-vdW-DF2, 4.46 (7.1%) in r²SCAN+rVV10, 5.67 (9.1%) in optB88-vdW and 4.88 (7.8%) in RPBE. So rev-vdW-DF2 missed our pass mark (the same).", "Against 15 barriers of small molecules on Ru, Rh, Ir and NiAl, derived from measurements (three are those of functionals that match molecular beams, one of them RPBE), the mean absolute error was 0.41 eV (46% of the mean size) in rev-vdW-DF2, 0.50 (55%) in r²SCAN+rVV10, 0.35 (39%) in optB88-vdW and 0.16 (18%) in RPBE. On average rev-vdW-DF2 put the 7 from the gas 0.56 eV (77%) too low, the 5 splittings on the surface 0.29 eV (31%) too low and the 3 recombinations 0.28 eV (22%) too high. In rev-vdW-DF2, 29 differences between them of over 0.2 eV (0.87 on average) were 58% off, and 86% had the right sign. So rev-vdW-DF2 missed our pass mark (0.2 eV and 25%, with differences under 50% off and 85% right in sign). RPBE met it. Trends between faces are barely tested. No measured case had a halogen, a precursor or a large ligand, or was on Mo or a silicide.", "Against 9 binding energies of H, O and small molecules on Ru, Rh and Ir, derived from measurements, the mean absolute error was 0.33 eV (29% of the mean size) in rev-vdW-DF2, 0.49 (43%) in r²SCAN+rVV10, 0.33 (29%) in optB88-vdW and 0.29 (25%) in RPBE. In rev-vdW-DF2, all of them were too strong. RPBE's error is mostly that of NH₃ and two alkanes, which it binds too weakly or not at all. In rev-vdW-DF2, 7 differences between them of over 0.2 eV (0.61 on average) were 25% off, and 100% had the right sign. So rev-vdW-DF2 missed our pass mark (0.2 eV and 25%, with differences under 50% off and 85% right in sign). Trends between faces are barely tested. No measured case had a halogen, a precursor or a large ligand, or was on Mo or a compound."], "this_network": {"fragments": 65, "steps": {"with a saddle": 81, "with no saddle on their lowest proposed path": 5, "with an estimated top": 6, "dropped, since a fragment of theirs falls apart by itself": 1}, "layers": 13}, "how_steps_are_given": "Each functional's list is the reaction energy and the barrier (electronic, in eV), and log10 of the rate constant per second at 200, 300 and 400 °C. All are for the bare face, and count from reactants that lie apart, so crowding changes them. A rate is the constant times each reactant's coverage, and a landing's is for one site at its dose's pressure. The bonds and the prefactor are rev-vdW-DF2's, and the prefactor goes with the electronic barrier at 300 °C. The lists of fastest steps rank only scissions, chosen transfers and desorption, and not additions or most other reverse steps, which may be faster.", "cycle": {"simulation": "rev-vdW-DF2's at 400 °C", "outcome": "no growth of Co, with solid C favoured", "route": "A closed route for one unit of film, which doesn't run at any useful rate. It's pieced together from the commonest steps in any of that simulation's cycles, with a preference for taking up a co-reactant and for ordinary by-products.", "net": {"reaction": "Co(acac)3(g) + 6 Zn(C2H5)2(g) → Co(s) + 6 Zn(g) + 3 CH3CCH(g) + 12 C2H4(g) + 6 CO(g) + 21/2 H2(g)", "electronic energy, and free energy at 200, 300 and 400 °C with each gas at 1 bar, in eV": {"rev-vdW-DF2": [27.44, 4.19, 0.04, -4.09], "r²SCAN+rVV10": [32.78, 9.54, 5.39, 1.26], "optB88-vdW": [26.65, 3.4, -0.75, -4.88], "RPBE": [22.92, -0.33, -4.47, -8.6]}, "agreement": "The functionals disagree on the sign at 300 °C, where they differ by up to 9.86 eV, or 370% of its mean size.", "by_other_methods": {"about": "Enthalpy at 298 K, partly from measurement. The gases and the solid's free atoms are in each method, in Gaussians, with rev-vdW-DF2's vibrations. The atoms condense by their elements' measured enthalpies of sublimation (CRC Handbook, 2000), and a compound forms from its elements in rev-vdW-DF2. It has no spin–orbit coupling, whose lowering of a heavy atom would put deposition further downhill. No rate or simulation uses it. Against the tabulated enthalpies of 12 reductions of gaseous halides and oxides by H₂, the mean absolute error was 0.46 eV (20% of the mean size) in ωB97M-V, 0.55 (23%) in ωB97M(2) and 0.35 (15%) in CCSD(T). So ωB97M-V missed our pass mark (0.5 eV and 15%). On the 26 reactions by which the slabs' methods were checked, the mean absolute error was 0.72 eV (21% of the mean size) in ωB97M-V, 0.85 (25%) in ωB97M(2) and 0.32 (9.4%) in CCSD(T). On the 3 that burn ligands, the mean absolute error was 1.68 eV (2.7% of the mean size) in ωB97M-V, 1.68 (2.7%) in ωB97M(2) and 0.32 (2.1%) in CCSD(T) (on the 1 that gave a value). No scored case had Rh or Ir. The double hybrid ωB97M(2) can break down on Ni and Co complexes: it gives 4.0 eV for Ni(CO)4 → Ni + 4 CO, over twice CCSD(T)'s 1.9. No scored case had Co.", "enthalpy_at_25_°C_eV": {"ωB97M-V": 23.31, "ωB97M(2)": 24.53}}}, "doses": [{"dose": "Co(acac)3", "sum": "Co(acac)3(g) → Co(s) + 6 CO(g) + 21/2 H2(g) + 9 C*", "steps": [{"step": "Co(acac)3(g) → Co(acac)3*", "rev-vdW-DF2": [-2.61, 0.0, 3.6, 3.6, 3.6], "r²SCAN+rVV10": [-3.41, 0.0, 3.6, 3.6, 3.6], "optB88-vdW": [-2.55, 0.0, 3.6, 3.6, 3.6], "RPBE": [1.96, 1.96, -24.6, -21.2, -18.7]}, {"step": "Co(acac)3* → Co(acac)2* + acac*", "note": "Its lowest proposed path only rose, with no saddle, so the barrier is a lower bound for that path.", "rev-vdW-DF2": [-0.54, 0.28, 9.9, 10.4, 10.7], "r²SCAN+rVV10": [-0.17, 0.4, 8.6, 9.3, 9.8], "optB88-vdW": [-0.4, 0.27, 10.0, 10.5, 10.8], "RPBE": [-0.06, 0.15, 11.2, 11.5, 11.7], "log10_prefactor": 12.8}, {"step": "Co(acac)2* → Co(CH3C(O)CHC(CH2)O)(acac)* + H*", "rev-vdW-DF2": [-0.37, 0.32, 10.5, 10.9, 11.2], "r²SCAN+rVV10": [-0.37, 0.38, 9.9, 10.4, 10.7], "optB88-vdW": [-0.29, 0.43, 9.4, 10.0, 10.4], "RPBE": [-0.11, 0.6, 7.6, 8.5, 9.1], "bonds_at_the_saddle": "C–H 1.46 Å", "log10_prefactor": 13.7}, {"step": "Co(CH3C(O)CHC(CH2)O)(acac)* → Co(acac)* + CH3C(O)CHC(CH2)O*", "note": "Its lowest proposed path only rose, with no saddle, so the barrier is a lower bound for that path.", "rev-vdW-DF2": [0.42, 0.75, 6.0, 7.2, 8.1], "r²SCAN+rVV10": [0.27, 0.29, 10.9, 11.3, 11.6], "optB88-vdW": [0.57, 0.84, 5.0, 6.5, 7.5], "RPBE": [0.26, 0.73, 6.1, 7.4, 8.2], "log10_prefactor": 13.8}, {"step": "Co(acac)* → Co(CH3C(O)CHC(CH2)O)* + H*", "rev-vdW-DF2": [-0.4, 0.44, 9.1, 9.8, 10.3], "r²SCAN+rVV10": [-0.47, 0.38, 9.8, 10.4, 10.8], "optB88-vdW": [-0.26, 0.45, 9.0, 9.7, 10.2], "RPBE": [-0.11, 0.32, 10.4, 10.9, 11.2], "bonds_at_the_saddle": "C–H 1.44 Å", "log10_prefactor": 13.7}, {"step": "Co(CH3C(O)CHC(CH2)O)* → Co* + CH3C(O)CHC(CH2)O*", "rev-vdW-DF2": [0.38, 0.68, 4.9, 6.2, 7.1], "r²SCAN+rVV10": [0.38, 0.38, 8.3, 9.0, 9.5], "optB88-vdW": [0.34, 0.62, 5.5, 6.7, 7.5], "RPBE": [0.35, 0.68, 4.8, 6.1, 7.0], "bonds_at_the_saddle": "Co–O 2.65 Å", "log10_prefactor": 12.1}, {"step": "acac* → CH3C(O)CHC(CH2)O* + H*", "rev-vdW-DF2": [-0.12, 0.85, 5.8, 7.1, 8.1], "r²SCAN+rVV10": [-0.06, 0.93, 4.9, 6.4, 7.5], "optB88-vdW": [0.0, 0.94, 4.8, 6.3, 7.4], "RPBE": [0.15, 1.02, 3.9, 5.6, 6.8], "bonds_at_the_saddle": "C–H 1.54 Å", "log10_prefactor": 14.6}, {"step": "CH3C(O)CHC(CH2)O* → CH2C(O)CHC(CH2)O* + H*", "times": "3", "rev-vdW-DF2": [-0.13, 0.78, 6.0, 7.2, 8.1], "r²SCAN+rVV10": [-0.29, 0.96, 4.1, 5.7, 6.8], "optB88-vdW": [-0.01, 0.84, 5.4, 6.7, 7.7], "RPBE": [0.14, 0.9, 4.7, 6.2, 7.2], "bonds_at_the_saddle": "C–H 1.51 Å", "log10_prefactor": 14.1}, {"step": "CH2C(O)CHC(CH2)O* → CH2C(O)CHC(CH)O* + H*", "times": "3", "rev-vdW-DF2": [0.21, 0.79, 6.2, 7.5, 8.4], "r²SCAN+rVV10": [0.13, 0.98, 4.2, 5.8, 7.0], "optB88-vdW": [0.27, 0.86, 5.5, 6.9, 7.8], "RPBE": [0.32, 0.91, 4.9, 6.4, 7.5], "bonds_at_the_saddle": "C–H 1.76 Å", "log10_prefactor": 14.5}, {"step": "CH2C(O)CHC(CH)O* → CH2C(O)CHC(C)O* + H*", "times": "3", "rev-vdW-DF2": [0.07, 0.61, 7.7, 8.7, 9.4], "r²SCAN+rVV10": [0.25, 0.79, 5.8, 7.1, 8.0], "optB88-vdW": [0.12, 0.66, 7.1, 8.2, 9.0], "RPBE": [0.15, 0.7, 6.7, 7.8, 8.7], "bonds_at_the_saddle": "C–H 1.65 Å", "log10_prefactor": 14.0}, {"step": "CH2C(O)CHC(C)O* → CC(O)CHCO* + CH2*", "times": "3", "rev-vdW-DF2": [0.73, 0.98, 3.9, 5.6, 6.8], "r²SCAN+rVV10": [1.36, 1.36, -0.2, 2.2, 3.9], "optB88-vdW": [0.77, 1.02, 3.5, 5.2, 6.5], "RPBE": [0.57, 1.0, 3.7, 5.4, 6.6], "bonds_at_the_saddle": "C–C 2.04 Å", "log10_prefactor": 14.2}, {"step": "CC(O)CHCO* → OCCHCO* + C*", "times": "3", "rev-vdW-DF2": [-0.1, 0.62, 6.8, 7.9, 8.6], "r²SCAN+rVV10": [0.21, 0.81, 4.8, 6.2, 7.2], "optB88-vdW": [-0.12, 0.62, 6.8, 7.9, 8.6], "RPBE": [0.04, 0.74, 5.5, 6.8, 7.7], "bonds_at_the_saddle": "C–C 1.92 Å", "log10_prefactor": 13.3}, {"step": "OCCHCO* → CHCO* + CO*", "times": "3", "rev-vdW-DF2": [-0.78, 0.45, 9.2, 10.0, 10.6], "r²SCAN+rVV10": [-0.72, 0.51, 8.6, 9.5, 10.1], "optB88-vdW": [-0.73, 0.47, 8.9, 9.8, 10.4], "RPBE": [-0.91, 0.27, 11.1, 11.5, 11.9], "bonds_at_the_saddle": "C–C 1.73 Å", "log10_prefactor": 13.9}, {"step": "CHCO* → CO* + CH*", "times": "3", "rev-vdW-DF2": [-0.47, 0.44, 8.9, 9.7, 10.2], "r²SCAN+rVV10": [-0.01, 0.66, 6.5, 7.7, 8.5], "optB88-vdW": [-0.53, 0.42, 9.1, 9.8, 10.3], "RPBE": [-0.51, 0.37, 9.6, 10.3, 10.7], "bonds_at_the_saddle": "C–C 1.76 Å", "log10_prefactor": 13.5}, {"step": "CO* → CO(g)", "times": "6", "rev-vdW-DF2": [1.79, 1.79, -2.8, 0.4, 2.6], "r²SCAN+rVV10": [1.69, 1.69, -1.8, 1.2, 3.3], "optB88-vdW": [1.71, 1.71, -2.0, 1.0, 3.2], "RPBE": [1.22, 1.22, 3.2, 5.3, 6.8], "log10_prefactor": 16.1}, {"step": "CH2* → CH* + H*", "times": "3", "rev-vdW-DF2": [-0.38, 0.19, 11.6, 11.9, 12.1], "r²SCAN+rVV10": [-0.24, 0.37, 9.7, 10.3, 10.7], "optB88-vdW": [-0.37, 0.22, 11.3, 11.6, 11.8], "RPBE": [-0.31, 0.25, 11.0, 11.4, 11.6], "bonds_at_the_saddle": "C–H 1.58 Å", "log10_prefactor": 13.5}, {"step": "CH* → C* + H*", "times": "6", "rev-vdW-DF2": [0.28, 1.03, 3.3, 5.1, 6.3], "r²SCAN+rVV10": [0.4, 1.22, 1.3, 3.4, 4.9], "optB88-vdW": [0.33, 1.09, 2.7, 4.5, 5.9], "RPBE": [0.44, 1.2, 1.6, 3.6, 5.1], "bonds_at_the_saddle": "C–H 1.66 Å", "log10_prefactor": 14.2}, {"step": "2 H* → H2*, with no saddle by assumption", "times": "21/2", "note": "Many starts of H2* fell apart as they relaxed on the learned potential PET-MAD, so the simulation lets it split and rejoin with no saddle, beside any path that has one. DFT didn't test that.", "reaction_energy_eV": {"rev-vdW-DF2": 0.81, "r²SCAN+rVV10": 0.94, "optB88-vdW": 0.78, "RPBE": 0.78}}, {"step": "H2* → H2(g)", "times": "21/2", "rev-vdW-DF2": [0.29, 0.29, 11.6, 12.0, 12.3], "r²SCAN+rVV10": [0.34, 0.34, 11.0, 11.6, 11.9], "optB88-vdW": [0.22, 0.22, 12.4, 12.7, 12.9], "RPBE": [0.02, 0.02, 13.0, 13.1, 13.1], "log10_prefactor": 14.6}, {"step": "Co* → Co(s)", "reaction_energy_eV": {"rev-vdW-DF2": -1.03, "r²SCAN+rVV10": -0.95, "optB88-vdW": -0.98, "RPBE": -0.94}}]}, {"dose": "Zn(C2H5)2", "sum": "6 Zn(C2H5)2(g) + 9 C* → 6 Zn(g) + 3 CH3CCH(g) + 12 C2H4(g)", "steps": [{"step": "Zn(C2H5)2(g) → Zn(C2H5)* + C2H5*", "times": "6", "note": "No minimum was found for Zn(C2H5)2*, whose pieces stand for it.", "rev-vdW-DF2": [-1.97, 0.0, 4.9, 4.8, 4.8], "r²SCAN+rVV10": [-2.35, 0.0, 4.9, 4.8, 4.8], "optB88-vdW": [-1.9, 0.0, 4.9, 4.8, 4.8], "RPBE": [-0.66, 0.0, 4.9, 4.8, 4.8]}, {"step": "Zn(C2H5)* → Zn* + C2H5*", "times": "6", "rev-vdW-DF2": [-0.06, 0.78, 4.0, 5.3, 6.3], "r²SCAN+rVV10": [-0.12, 0.82, 3.5, 5.0, 6.0], "optB88-vdW": [0.07, 0.82, 3.6, 5.0, 6.0], "RPBE": [0.64, 1.28, -1.4, 0.9, 2.5], "bonds_at_the_saddle": "Zn–C 2.17 Å", "log10_prefactor": 12.2}, {"step": "C2H5* → C2H4* + H*", "times": "12", "rev-vdW-DF2": [-0.35, 0.17, 11.8, 11.9, 12.1], "r²SCAN+rVV10": [-0.27, 0.26, 10.8, 11.2, 11.4], "optB88-vdW": [-0.32, 0.23, 11.2, 11.4, 11.6], "RPBE": [-0.24, 0.28, 10.7, 11.0, 11.3], "bonds_at_the_saddle": "C–H 1.47 Å", "log10_prefactor": 13.4}, {"step": "C2H4* → C2H4(g)", "times": "12", "rev-vdW-DF2": [1.15, 1.15, 4.5, 6.6, 8.0], "r²SCAN+rVV10": [1.33, 1.33, 2.7, 5.1, 6.7], "optB88-vdW": [1.04, 1.04, 5.7, 7.6, 8.9], "RPBE": [0.28, 0.28, 13.0, 13.1, 13.1], "log10_prefactor": 16.7}, {"step": "C* + H* → CH*", "times": "3", "rev-vdW-DF2": [-0.28, 0.75, 5.6, 7.0, 8.0], "r²SCAN+rVV10": [-0.4, 0.82, 4.9, 6.4, 7.5], "optB88-vdW": [-0.33, 0.76, 5.5, 7.0, 8.0], "RPBE": [-0.44, 0.75, 5.6, 7.0, 8.0], "bonds_at_the_saddle": "C–H 1.66 Å", "log10_prefactor": 13.7}, {"step": "2 C* → C2*", "times": "3", "rev-vdW-DF2": [-0.29, 1.16, 1.1, 3.2, 4.8], "r²SCAN+rVV10": [-1.29, 0.87, 4.3, 5.9, 7.0], "optB88-vdW": [-0.31, 1.18, 0.9, 3.1, 4.6], "RPBE": [-0.58, 1.06, 2.2, 4.2, 5.5], "bonds_at_the_saddle": "C–C 1.90 Å", "log10_prefactor": 13.5}, {"step": "C2* + CH* → CHCC*", "times": "3", "rev-vdW-DF2": [-0.15, 0.91, 3.1, 4.8, 6.0], "r²SCAN+rVV10": [-0.31, 0.83, 3.9, 5.5, 6.6], "optB88-vdW": [-0.1, 0.93, 2.9, 4.6, 5.9], "RPBE": [-0.17, 0.92, 3.0, 4.7, 5.9], "bonds_at_the_saddle": "C–C 2.19 Å", "log10_prefactor": 12.8}, {"step": "CHCC* + H* → CH2CC*", "times": "3", "rev-vdW-DF2": [-0.12, 0.74, 5.3, 6.7, 7.7], "r²SCAN+rVV10": [-0.09, 0.88, 3.7, 5.4, 6.6], "optB88-vdW": [-0.21, 0.71, 5.6, 6.9, 7.9], "RPBE": [-0.33, 0.67, 5.9, 7.2, 8.1], "bonds_at_the_saddle": "C–H 1.62 Å", "log10_prefactor": 13.2}, {"step": "CH2CC* + H* → CH3CC*", "times": "3", "rev-vdW-DF2": [-0.25, 0.47, 8.0, 8.9, 9.6], "r²SCAN+rVV10": [-0.26, 0.49, 7.8, 8.7, 9.4], "optB88-vdW": [-0.32, 0.49, 7.7, 8.7, 9.4], "RPBE": [-0.45, 0.48, 7.9, 8.8, 9.5], "bonds_at_the_saddle": "C–H 1.58 Å", "log10_prefactor": 13.1}, {"step": "CH3CC* + H* → CH3CCH*", "times": "3", "rev-vdW-DF2": [-0.22, 0.68, 6.5, 7.7, 8.6], "r²SCAN+rVV10": [-0.29, 0.84, 4.7, 6.3, 7.4], "optB88-vdW": [-0.24, 0.69, 6.3, 7.6, 8.5], "RPBE": [-0.27, 0.72, 6.0, 7.4, 8.3], "bonds_at_the_saddle": "C–H 1.68 Å", "log10_prefactor": 13.7}, {"step": "CH3CCH* → CH3CCH(g)", "times": "3", "rev-vdW-DF2": [2.81, 2.81, -12.2, -7.0, -3.5], "r²SCAN+rVV10": [2.99, 2.99, -14.1, -8.6, -4.8], "optB88-vdW": [2.65, 2.65, -10.5, -5.7, -2.3], "RPBE": [1.75, 1.75, -0.9, 2.3, 4.4], "log10_prefactor": 17.7}, {"step": "Zn* → Zn(g)", "times": "6", "rev-vdW-DF2": [1.39, 1.39, -0.8, 1.7, 3.4], "r²SCAN+rVV10": [1.75, 1.75, -4.6, -1.5, 0.8], "optB88-vdW": [1.36, 1.36, -0.4, 2.0, 3.7], "RPBE": [0.95, 0.95, 3.9, 5.6, 6.8], "log10_prefactor": 14.0}]}]}, "competing_reactions": {"fastest_steps_of_each_reactant_and_ligand": {"Co(acac)3*": [{"step": "Co(acac)3* → Co(CH3C(O)CHC(CH2)O)(acac)2* + H*, with no saddle by assumption", "note": "Many starts of Co(acac)3* fell apart as they relaxed on the learned potential PET-MAD, so the simulation lets it split and rejoin with no saddle, beside any path that has one. DFT didn't test that.", "reaction_energy_eV": {"rev-vdW-DF2": -0.24, "r²SCAN+rVV10": -0.44, "optB88-vdW": -0.18, "RPBE": -0.1}}, {"step": "Co(acac)3* → Co(acac)2* + acac*", "values": "as above"}, {"step": "Co(acac)3* → Co(CH3C(O)CHC(CH2)O)(acac)2* + H*", "rev-vdW-DF2": [-0.24, 0.61, 7.1, 8.0, 8.7], "r²SCAN+rVV10": [-0.44, 0.97, 3.2, 4.8, 6.0], "optB88-vdW": [-0.18, 0.68, 6.4, 7.5, 8.2], "RPBE": [-0.1, 0.85, 4.5, 5.9, 6.9], "bonds_at_the_saddle": "C–H 1.46 Å", "log10_prefactor": 13.4}, {"step": "Co(acac)3* → Co(acac)3(g)", "rev-vdW-DF2": [2.61, 2.61, -7.3, -2.3, 1.2], "r²SCAN+rVV10": [3.41, 3.41, -15.9, -9.4, -4.8], "optB88-vdW": [2.55, 2.55, -6.7, -1.8, 1.6], "RPBE": [-1.96, 0.0, 13.0, 13.1, 13.1], "log10_prefactor": 20.6}], "acac*": [{"step": "acac* → CH3C(O)CHC(CH2)O* + H*", "values": "as above"}], "C2H5*": [{"step": "C2H5* → C2H4* + H*", "values": "as above"}, {"step": "C2H5* → CH3CH* + H*", "rev-vdW-DF2": [-0.19, 0.42, 9.7, 10.4, 10.8], "r²SCAN+rVV10": [0.13, 0.72, 6.6, 7.8, 8.6], "optB88-vdW": [-0.16, 0.45, 9.5, 10.1, 10.6], "RPBE": [-0.16, 0.45, 9.5, 10.2, 10.7], "bonds_at_the_saddle": "C–H 1.62 Å", "log10_prefactor": 14.1}, {"step": "C2H5* → CH2* + CH3*", "rev-vdW-DF2": [0.04, 1.04, 3.1, 4.9, 6.2], "r²SCAN+rVV10": [0.28, 1.31, 0.2, 2.5, 4.2], "optB88-vdW": [0.09, 1.03, 3.2, 5.0, 6.3], "RPBE": [0.23, 1.11, 2.3, 4.3, 5.7], "bonds_at_the_saddle": "C–C 2.05 Å", "log10_prefactor": 14.0}]}, "the_precursor_alone": {"about": "One dose and purge of the precursor on the clean face at 400 °C, in rev-vdW-DF2's simulation.", "gases_given_off_less_taken_up_per_nm2": {"H2(g)": 14, "CO(g)": 7.7, "Co(acac)3(g)": -1.3, "CO2(g)": 0.089}, "left_on_each_nm2": {"C*": 12, "C2*": 0.11}, "one_of_its_routes": "Co(acac)3(g) → Co(s) + 6 CO(g) + 21/2 H2(g) + 9 C*", "steps": [{"step": "Co(acac)3(g) → Co(acac)3*", "values": "as above"}, {"step": "Co(acac)3* → Co(acac)2* + acac*", "values": "as above"}, {"step": "Co(acac)2* → Co(CH3C(O)CHC(CH2)O)(acac)* + H*", "values": "as above"}, {"step": "Co(CH3C(O)CHC(CH2)O)(acac)* → Co(acac)* + CH3C(O)CHC(CH2)O*", "values": "as above"}, {"step": "Co(acac)* → Co(CH3C(O)CHC(CH2)O)* + H*", "values": "as above"}, {"step": "Co(CH3C(O)CHC(CH2)O)* → Co* + CH3C(O)CHC(CH2)O*", "values": "as above"}, {"step": "acac* → CH3C(O)CHC(CH2)O* + H*", "values": "as above"}, {"step": "CH3C(O)CHC(CH2)O* → CH2C(O)CHC(CH2)O* + H*", "times": "3", "values": "as above"}, {"step": "CH2C(O)CHC(CH2)O* → CH2C(O)CHC(CH)O* + H*", "times": "3", "values": "as above"}, {"step": "CH2C(O)CHC(CH)O* → CH2C(O)CHC(C)O* + H*", "times": "3", "values": "as above"}, {"step": "CH2C(O)CHC(C)O* → CC(O)CHCO* + CH2*", "times": "3", "values": "as above"}, {"step": "CC(O)CHCO* → OCCHCO* + C*", "times": "3", "values": "as above"}, {"step": "OCCHCO* → CHCO* + CO*", "times": "3", "values": "as above"}, {"step": "CHCO* → CO* + CH*", "times": "3", "values": "as above"}, {"step": "CO* → CO(g)", "times": "6", "values": "as above"}, {"step": "CH2* → CH* + H*", "times": "3", "values": "as above"}, {"step": "CH* → C* + H*", "times": "6", "values": "as above"}, {"step": "2 H* → H2*, with no saddle by assumption", "times": "21/2", "values": "as above"}, {"step": "H2* → H2(g)", "times": "21/2", "values": "as above"}, {"step": "Co* → Co(s)", "values": "as above"}]}, "by_thermodynamics": {"about": "Each reactant's most favourable overall reaction by itself or with the film, whatever its rate, among the calculated solids and this network's gases, by rev-vdW-DF2's free energy at 300 °C.", "Co(acac)3": {"reaction": "Co(acac)3(g) → Co(s) + 27/4 C(s) + 3 CO2(g) + 21/4 CH4(g)", "electronic energy, and free energy at 200, 300 and 400 °C with each gas at 1 bar, in eV": {"rev-vdW-DF2": [-3.37, -8.51, -9.47, -10.42], "r²SCAN+rVV10": [-2.88, -8.03, -8.99, -9.93], "optB88-vdW": [-3.19, -8.34, -9.3, -10.24], "RPBE": [-4.44, -9.58, -10.55, -11.49]}, "agreement": "The functionals agree on the sign at 300 °C, where they differ by up to 1.56 eV, or 16% of its mean size."}, "Zn(C2H5)2": {"reaction": "2/11 Co(s) + Zn(C2H5)2(g) → 1/11 Co2Zn11(s) + 3/2 C(s) + 5/2 CH4(g)", "electronic energy, and free energy at 200, 300 and 400 °C with each gas at 1 bar, in eV": {"rev-vdW-DF2": [-2.37, -3.13, -3.27, -3.4], "r²SCAN+rVV10": [-2.57, -3.33, -3.47, -3.6], "optB88-vdW": [-2.36, -3.12, -3.26, -3.39], "RPBE": [-1.93, -2.69, -2.83, -2.96]}, "agreement": "The functionals agree on the sign at 300 °C, where they differ by up to 0.64 eV, or 20% of its mean size."}}, "decomposition_in_the_gas": {"method": "Single points in Gaussian bases in our DFT code, on PBE0-D3(BJ) structures, for the single steps that a search with the learned potential OrbMol-v2 found likeliest. Saddles have transition-state theory's rates, and bonds that break without one a ceiling, from rejoining at every collision. The rates are for 10 Pa of the vapour in 100 Pa of N2, and are forward ones alone, so less is lost where the products rejoin. Surfaces, chains and routes of several steps aren't counted, and can be far faster. Against 5 measured rates of silanes' and aluminium alkyls' eliminations at high pressure, the rates were off by a mean factor of 18.1 in ωB97M-V, 19.8 in PBE0-D3(BJ) and 86.0 in r²SCAN-D4. As free-energy barriers, in ωB97M-V, 8 differences between them of over 0.2 eV (0.68 on average) were 29% off, and 100% had the right sign. So ωB97M-V missed our pass mark (tenfold, with differences under 50% off and 85% right in sign). No transition metal's rate was checked, nor the slowing at low pressure. These rates aren't in the simulation.", "Co(acac)3": {"fastest_at_400_°C": "Co(acac)3 → Co(acac)2 + acac", "doubts": ["Some of these results are doubtful; see the notes after them."], "log10 of a ceiling on the calculated channels' forward rate per second at 200, 300 and 400 °C": {"ωB97M-V": [3.7, 6.5, 6.8], "PBE0-D3(BJ)": [6.1, 6.8, 6.8], "r²SCAN-D4": [-4.1, 0.7, 4.1], "ωB97M(2)": [-4.9, 0.1, 3.5]}, "notes_on_the_results": {"doubts": ["The fastest channel, Co(acac)3 → Co(acac)2 + acac, needs a change of spin, so its real rate may be lower by many powers of ten."]}}, "Zn(C2H5)2": {"fastest_at_400_°C": "Zn(C2H5)2 → Zn(C2H5) + C2H5", "doubts": ["The total lacks Zn(C2H5)2 → Zn(CH3CH) + C2H6, which has no rate but may be faster."], "log10 of a ceiling on the calculated channels' forward rate per second at 200, 300 and 400 °C": {"ωB97M-V": [-8.5, -4.7, -1.7], "PBE0-D3(BJ)": [-8.0, -4.0, -0.7], "r²SCAN-D4": [-6.4, -2.9, 0.0], "ωB97M(2)": [-8.7, -5.0, -2.1], "CCSD(T)": [-8.4, -4.7, -2.1]}}}}, "simulated_growth": {"about": "Simulated every 25 °C. Growth is the metal's atoms a nm² in the last cycle, and counts from 0.15. It's unlimited, as in chemical vapour deposition, if it's over 30 or if a dose of the precursor by itself still deposits over a quarter as much after 200 to 1,900 s of it, on the shared steps, which lack any traps or routes that this cycle's add. That deposit may then still be changing, by tenfold or more. What one reactant deposits otherwise is named at about that share, and etching is a net loss of the metal. Such rates assume an endless supply of gas. Self-limited growth needn't be saturated, since the cycle may clear the residues that stop a reactant by itself. A window is where growth is self-limited, the metal's share of the deposit is within 9 at.% of the film's, the precursor doesn't go on depositing with its residues, and no foreign solid is named. One is named only if it's favoured at the end of every dose (in unlimited growth, of the precursor's), among the elements and the incomplete set of compounds, nearly all binary, that were calculated. The face also has to hold over one atom a nm² of each of its foreign elements, even if only in whole ligands, so a solid may be favoured within a window too. Of several, the one that gains most for each of its atoms is named, though another may be more stable. Where the cycles swing, and no solid passes that test in all of them, one that passes it in over half of them is named. All four functionals put every checked deposition from a halide, a carbonyl or RuO4 too far uphill, by about half of its enthalpy's mean size, so a lack of growth, or etching, may be false even where they agree.", "doubt": "With no Hubbard U, rev-vdW-DF2 forms CoO from its elements with a static energy of -1.58 eV, 32% less in size than r²SCAN+rVV10's -2.33, so it may miss an oxide. As the precursor lands, a ligand already lets go of much of its hold on the metal, so its binding includes that, and its first barriers aren't those of the whole molecule. Whether a search finds such a form is partly chance, and can make similar precursors' binding differ by over 2 eV. The precursor's carbon has no sink in the model's main runs, so any that stays shuts the face, and limits the growth by assumption. A lack of deposition by the precursor alone, or a window's upper end, is therefore no sign that it's stable. In the other limit, if its carbon can also become graphite with no barrier, which may be too easy, the precursor alone first goes on depositing at 175 °C in rev-vdW-DF2. Only bare C atoms and chains become graphite, so any other fragments can jam the face, and delay that by over 100 K. Zn leaves as fast as its vapour pressure in the model allows at 50 to 200 °C in rev-vdW-DF2; 200 to 650 °C in r²SCAN+rVV10; 50 to 175 °C in optB88-vdW. That rate is an upper bound, and the pressure can be several powers of ten off, so any etching, onset or end of growth there is unsure. Near or below the simulated amounts of C*, DFT's layers rebuild the face or react, so their saturation is unsure, and a real face may go on reacting.", "rev-vdW-DF2": {"outcomes": {"50 to 75 °C": "the cycles deposit an excess of the co-reactant's metal, with solid C favoured; the co-reactant by itself, from the clean face, goes on depositing its own metal", "100 °C": "the cycles deposit an excess of the co-reactant's metal, with solid C favoured", "125 to 175 °C": "the cycles deposit an excess of the co-reactant's metal, with solid C favoured; the co-reactant by itself, from the clean face, goes on depositing its own metal", "200 to 650 °C": "no growth of Co, with solid C favoured"}, "°C": [100, 150, 200, 250, 300, 350, 400], "Co in a cycle": [0, 0, 0, 0, 0, 0, 0], "Zn in a cycle": [640, 4400, 0, 0, 0, 0, 0], "Co from the precursor alone, with no sink for its carbon": [0, 0.0053, 0, 0, 0, 0, 0], "Co from the precursor alone, if its residues can form solids, and its carbon graphite, with no barrier": [0, 0.031, 1.4, 28, 280, 1900, 8900], "atoms from Zn(C2H5)2 alone, in one dose after a long exposure of the clean face": [0, 4400, 0, 0, 0, 0, 0], "still_changing_in_the_last_cycle": "75 to 100 °C", "C left in broken ligands by its first dose": [12, 11, 11, 14, 13, 12, 12], "at_400_°C_where_the_cycles_give_no_growth": {"left_on_each_nm2": {"C*": 14}}}, "r²SCAN+rVV10": {"outcomes": {"50 to 625 °C": "the cycles deposit an excess of the co-reactant's metal, with solid C favoured; the co-reactant by itself, from the clean face, goes on depositing its own metal", "650 °C": "no growth of Co, with solid C favoured"}, "°C": [100, 150, 200, 250, 300, 350, 400], "Co in a cycle": [0, 0, 0, 0.033, 0, 0, 0], "Zn in a cycle": [910, 15000, 140000, 830000, 1700000, 3700000, 6800000], "Co from the precursor alone, with no sink for its carbon": [0.014, 0.0075, 0, 0, 0, 0, 0], "Co from the precursor alone, if its residues can form solids, and its carbon graphite, with no barrier": [0.014, 0.025, 0.29, 2.1, 17, 21, 8.3], "atoms from Zn(C2H5)2 alone, in one dose after a long exposure of the clean face": [910, 15000, 140000, 850000, 1700000, 3700000, 6800000], "C left in broken ligands by its first dose": [5.4, 10, 12, 12, 11, 10, 9.0]}, "optB88-vdW": {"outcomes": {"50 to 75 °C": "the cycles deposit an excess of the co-reactant's metal, with solid C favoured; the co-reactant by itself, from the clean face, goes on depositing its own metal", "100 °C": "the cycles deposit an excess of the co-reactant's metal, with solid C favoured", "125 °C": "the cycles deposit an excess of the co-reactant's metal, with solid C favoured; the co-reactant by itself, from the clean face, goes on depositing its own metal", "150 °C": "the cycles deposit an excess of the co-reactant's metal, with solid C favoured", "175 to 650 °C": "no growth of Co, with solid C favoured"}, "°C": [100, 150, 200, 250, 300, 350, 400], "Co in a cycle": [0, 0, 0, 0, 0, 0, 0], "Zn in a cycle": [140, 920, 0, 0, 0, 0, 0], "Co from the precursor alone, with no sink for its carbon": [0, 0, 0, 0, 0, 0, 0], "Co from the precursor alone, if its residues can form solids, and its carbon graphite, with no barrier": [0.0068, 0.15, 5.7, 88, 420, 65, 2.2], "still_changing_in_the_last_cycle": "75 °C", "C left in broken ligands by its first dose": [11, 11, 12, 12, 11, 10, 12], "at_400_°C_where_the_cycles_give_no_growth": {"left_on_each_nm2": {"C*": 14}}}, "RPBE": {"outcomes": {"50 to 650 °C": "no growth of Co, with solid C favoured"}, "°C": [100, 150, 200, 250, 300, 350, 400], "Co in a cycle": [0, 0, 0, 0, 0, 0, 0], "Co from the precursor alone, with no sink for its carbon": [0, 0, 0, 0, 0, 0, 0], "Co from the precursor alone, if its residues can form solids, and its carbon graphite, with no barrier": [0, 0, 0, 0, 0, 0, 0], "C left in broken ligands by its first dose": [0, 0, 0, 0, 0, 0, 0], "at_400_°C_where_the_cycles_give_no_growth": {"left_on_each_nm2": {"C*": 2.9, "C2*": 2.6}}}, "rev-vdW-DF2, if every adsorbate crowds every other": {"50 to 375 °C": "no growth of Co, with solid C favoured", "400 to 425 °C": "the equations couldn't be integrated", "450 to 650 °C": "no growth of Co, with solid C favoured"}}, "one_simulated_cycle": {"about": "Cycle 3 of rev-vdW-DF2's simulation at 400 °C, on each nm². Only the largest amounts are given.", "doses": [{"dose": "Co(acac)3", "gases_given_off_less_taken_up": {}, "left_after_its_purge": {"C*": 14}}, {"dose": "Zn(C2H5)2", "gases_given_off_less_taken_up": {"C2H4(g)": 6400000, "H2(g)": 3200000, "Zn(C2H5)2(g)": -3200000, "Zn(g)": 3200000, "CH3CCH(g)": 14000, "C2H2(g)": 8200, "C2H6(g)": 2400}, "left_after_its_purge": {"C*": 14}}]}, "simulated_window_up_to_400_°C": {"rev-vdW-DF2": "none", "r²SCAN+rVV10": "none", "optB88-vdW": "none", "RPBE": "none", "agreement": "No functional has one.", "rev-vdW-DF2, if every adsorbate crowds every other": "none"}}